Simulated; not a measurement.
{"formula": "Ba3MgSb2O9", "space_group": "P6_3/mmc", "property": "relaxed structure and ground state", "method": {"name": "PBE+D3", "program": "dft", "in_general": "The crystal is relaxed with density functional theory in a plane-wave PAW code, using PBE+D3, with spin. That is PBE, a GGA functional, with the D3(BJ) correction for dispersion forces. DFT starts from a learned potential's guess (PET-MAD or PET-OMat) where that lies near the starting structure, and from the starting structure too where the guess goes far. A few collinear magnetic orders are tried wherever a moment survives, and the relaxation keeps the starting symmetry unless such an order lowers it. All this is at 0 K, for perfectly ordered crystals, without zero-point energy, spin–orbit coupling or a Hubbard U."}, "structure": {"cell": {"a": 5.863, "c": 14.511}, "sites": [["Ba", "2b", 0, 0, 0.25], ["Ba", "4f", "1/3", "2/3", 0.0888], ["Mg", "2a", 0, 0, 0], ["Sb", "4f", "1/3", "2/3", 0.651], ["O", "6h", 0.5162, 0.0324, 0.25], ["O", "12k", 0.1682, 0.3364, 0.5833]], "relaxed_in": "PBE+D3", "starting_structure": "a measured one from the Crystallography Open Database", "before_relaxation": {"space_group": "P6_3/mmc", "cell": {"a": 5.844, "c": 14.409}, "sites": [["Ba", "2b", 0, 0, 0.25], ["Ba", "4f", "1/3", "2/3", 0.0911], ["Mg", "2a", 0, 0, 0], ["Sb", "4f", "1/3", "2/3", 0.6507], ["O", "6h", 0.5192, 0.0384, 0.25], ["O", "12k", 0.1695, 0.339, 0.5839]]}}, "values": {"volume_Å3_per_atom": 14.4, "density_g_per_cm3": 6.33, "formation_energy_eV_per_atom": -2.372, "band_gap_eV": 2.93, "least_direct_gap_eV": 2.93, "magnetic_order": "none"}, "measured": ["Measured at an unlisted temperature: a = 5.844 Å and c = 14.409 Å (Lufaso et al., Chemistry of Materials, 2005; COD 4000604). The relaxed volume is 1.4% larger. In the measured cell, the relaxed fractional coordinates put every atom within 0.04 Å of its measured place."], "notes_on_the_results": {"notes": ["Relaxed Ba₃MgSb₂O₉: space group P6_3/mmc, 30 atoms in the primitive cell, 14.40 Å³ per atom, 6.33 g/cm³", "Neighbours: Ba1 has 12 O (6 at 2.94 and 6 at 2.96 Å) [BaO₁₂ anticuboctahedron]. Ba2 has 12 O (6 at 2.93, 3 at 2.99 and 3 at 3.01 Å) [BaO₁₂ cuboctahedron]. Mg has 6 O at 2.09 Å [MgO₆ octahedron]. Sb has 6 O (3 at 1.94 and 3 at 2.10 Å) [SbO₆ octahedron, angles 78 to 97°]. O1 has 2 Sb at 2.10 Å (86° apart) and 4 Ba (2 at 2.94 and 2 at 2.99 Å). O2 has 1 Sb at 1.94 Å, 1 Mg at 2.09 Å and 4 Ba (2 at 2.93, 1 at 2.96 and 1 at 3.01 Å). The shortest Sb–Sb distance is 2.87 Å, Ba–Sb 3.48 Å and Ba–Mg 3.62 Å.", "Formation energy: −2.372 eV per atom, from bcc Ba (space group Im-3m), hcp Mg (space group P6_3/mmc), rhombohedral Sb (space group R-3m) and O₂ molecules.", "Magnetism: no moments survive from a start with parallel spins.", "Band gap (PBE+D3): 2.93 eV, direct, at Γ."]}, "run_times": {"this_calculation": ["PBE+D3 single point, 2 runs (30 atoms): 40 s (147 k-points) and 46 s (32 k-points, spin-polarised) on 4 vCPUs (Intel Xeon).", "PBE+D3 relaxation (30 atoms, 32 k-points, 6 steps): 24 s on 4 vCPUs (Intel Xeon).", "PBE+D3 single point with band energies (30 atoms, 32 k-points, bands at 40 k-points): 16 s on 16 vCPUs (Intel Xeon).", "PBE+D3 single point with band energies (30 atoms, 32 k-points, bands at 3 k-points): 16 s on 4 vCPUs (Intel Xeon).", "s-dftd3, D3 dispersion energies at several volumes (30 atoms): 1 s on 4 vCPUs (Intel Xeon).", "Together these used 13 vCPU-minutes."]}}